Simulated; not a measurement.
{"formula": "AlTe", "space_group": "P6_3/mmc", "property": "one free layer's structure and bands, and the energy to peel it off the crystal", "method": {"name": "r²SCAN+rVV10, with HSE06 for the gap that is marked so", "program": "dft", "known_error": "In our tests its exfoliation energies lay within the wide scatter of measurements for three crystals and 35% under the one measurement for a fourth, the gaps of 11 monolayers were on average a fifth narrower than tunnelling spectra give on a substrate (which itself narrows them), and the ionisation energies of three dichalcogenides were within 0.15 eV of the usual values on a substrate, so that with the narrow gaps their affinities came out 0.4 to 0.6 eV too large, while wide-gap BN's ionisation energy was 1.5 eV too small. Those tests were all without HSE06."}, "notes": ["The layer's other figures leave out spin–orbit coupling.", "The shortest contact between the crystal's layers is Te–Te.", "The layer was relaxed with about 14 Å of vacuum between its images, keeping its symmetry, and wasn't tested for distortions or unstable vibrations. Its cell is converged to about 0.3% by its stress, with any steps made between relaxations in fixed cells.", "The space group and the ground state are the bulk crystal's, as are the sizes of the errors in the later notes, though their warnings about the method hold for the layer too.", "The remaining notes are on the crystal's structure and ground state.", "Without spin–orbit coupling, a narrow gap in r²SCAN+rVV10 of a compound of Sb, Te, Hg or Tl can be too wide as well as too narrow."], "caution": "Some of these results are doubtful; see the notes after them.", "structure": {"free_layer": {"layer_group_in_its_standard_setting": "p-6m2", "cell": {"a": 4.08, "b": 4.08, "gamma": 120.0}, "columns": ["element", "x", "y", "height_Å"], "atoms": [["Al", 0.6667, 0.3333, -1.281], ["Al", 0.6667, 0.3333, 1.281], ["Te", 0.3333, 0.6667, -2.547], ["Te", 0.3333, 0.6667, 2.547]], "relaxed_in": "r²SCAN+rVV10"}, "bulk_crystal": {"cell": {"a": 4.08, "c": 17.404}, "sites": [["Al", "4f", "1/3", "2/3", 0.1764], ["Te", "4f", "1/3", "2/3", 0.6035]], "relaxed_in": "r²SCAN+rVV10", "starting_structure": "a calculated one, made by putting other elements into a structure from the Materials Project or the Crystallography Open Database and relaxing it with the learned potential PET-OMat"}}, "values": {"exfoliation_energy_meV_per_Å2": 13.9, "exfoliation_energy_meV_per_atom": 50, "layer_band_gap_eV": 2.09, "layer_gap_is_direct": false, "layer_least_direct_gap_eV": 2.7, "layer_valence_top_at": "a point 0.2 of the way from Γ to K", "layer_conduction_bottom_at": "M", "layer_band_gap_hse06_eV": 2.45, "layer_band_gap_with_spin_orbit_eV": 1.97, "layer_ionisation_energy_eV": 5.58, "layer_electron_affinity_eV": 3.49, "layer_magnetic_order": "none", "layer_thickness_between_outermost_nuclei_Å": 5.09, "layer_strain_when_freed_percent": 0.0, "layer_spacing_in_the_crystal_Å": 8.7, "shortest_contact_between_layers_Å": 4.3}, "ground_state": {"method": "r²SCAN+rVV10", "program": "dft", "energy_above_hull_meV_per_atom": 2, "magnetic_order": "none"}, "notes_on_the_results": {"notes": ["Where the edges lie is less sure than the gap, since other valleys may come close.", "In HSE06, by the DFT code, at the same positions and without spin–orbit coupling, the layer's gap is 2.45 eV, indirect by 0.64 eV. The crystal's gap in HSE06 is 1.47 eV.", "In the DFT code's r²SCAN+rVV10, the layer's gap is 1.97 eV with spin–orbit coupling and 2.09 eV without."]}, "run_times": {"this_property": ["r²SCAN+rVV10 single point, 7 runs: from 6 s to 11 s (both of those: 8 atoms, 72 k-points) on 4 vCPUs (AMD EPYC), summing to 51 s.", "r²SCAN+rVV10 relaxation in a fixed cell, 2 runs (4 atoms, 36 k-points, cell with vacuum): 8 s (5 steps) and 10 s (4 steps) on 4 vCPUs (AMD EPYC).", "r²SCAN+rVV10 single point with band energies, 8 runs (4 atoms, 36 k-points, cell with vacuum): from 7 s (bands at 21 k-points) to 12 s (bands at 47 k-points) on 4 vCPUs (AMD EPYC), summing to 76 s.", "HSE06 single point with band energies, 2 runs: 18 s (8 atoms, 98 k-points, bands at 3 k-points) and 19 s (4 atoms, 72 k-points, bands at 2 k-points, cell with vacuum) on 16 vCPUs (AMD EPYC).", "r²SCAN+rVV10+SOC single point with band energies (4 atoms, 25 k-points, bands at 12 k-points, cell with vacuum): 11 s on 4 vCPUs (AMD EPYC).", "r²SCAN+rVV10+SOC single point with band energies (4 atoms, 25 k-points, with a search for the band edges over many further k-points, cell with vacuum): 7 s on 16 vCPUs (AMD EPYC).", "Together these used 22 vCPU-minutes."]}}